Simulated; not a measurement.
{"subject": "Diffusion of one Cr adatom at an A step (with a square microfacet) of Pt(111)", "series": ["Adatoms at an A step (with a square microfacet) of Pt(111), in which the adatom changes", "Cr adatoms at an A step (with a square microfacet) of metals' close-packed faces, in which the substrate's metal changes"], "substrate": "The cell has Pt₈₀ and one adatom, in 11.08 × 11.42 Å at 90°, and is 24.5 Å high. It was cut from the fcc crystal (a = 3.918 Å in PBEsol), with close-packed rows along x, and its lowest 40 atoms are held. The slab is the vicinal (3 2 2) face, whose straight steps have no kinks and lie only four or five rows apart. The clean slab was relaxed in each semilocal method, also from one random shake, which found nothing lower by over 0.02 eV. No other reconstruction was tried, whatever the real face does.", "method": {"PBEsol": "Plane-wave PAW in the DFT code, with a cutoff of 420 eV (the middle of a smooth one), 3 × 3 k-points centred on Γ, Gaussian smearing of 0.15 eV extrapolated to zero, and a dipole correction. Spin is collinear, with a free moment. Each site and saddle is converged to 0.03 eV/Å on DFT's own forces, and each saddle's DFT curvature along its path is negative or nearly zero, unless a doubt says otherwise. Forces had an SCF tolerance of 1e-6 eV an atom, which is looser than the default. Each energy had the default, and the program's search for lower electronic states. In a magnetic slab that search keeps the order of the slab's moments.", "r²SCAN+rVV10": "Converged in the same way at its own lattice constant (+0.2%), with a cutoff of 570 eV. Its points began at PBEsol's, and it had no search of its own for other sites or paths.", "RPBE": "Converged in the same way at its own lattice constant (+1.9%), with a cutoff of 420 eV. Its points began at PBEsol's, and it had no search of its own for other sites or paths.", "search": "The learned potential PET-OMat-S v1.0.0, corrected to this case's 57 PBEsol points, proposed the structures. From 19 unlike places it found 6 sites and traced 3 paths between sites, and 3 exchanges with one surface atom, of which DFT followed the lowest if it came within about 0.6 eV of the hops. Every energy here is DFT's, but which sites a saddle joins, and the stability of each point in other directions, rest on that corrected potential.", "left_out": "The energies have no zero-point or thermal part, and no spin–orbit coupling. The cell is neutral, and the surface has no defects but those named."}, "known_errors": ["Against 5 measured barriers along steps, r²SCAN+rVV10's median error is 35% (0.27 eV), and against 10 measured Ehrlich–Schwoebel barriers it is 0.15 eV (120% of their mean size), with 0.68 eV the worst. PBEsol's are 39% and 136%, and RPBE's 30% and 98%. Always guessing the median measured value would err by 18% and 0.05 eV (44%), so both miss our marks. It was noticed afterwards that one measured descent probably counts from a trap at the step's brink. Counted so, r²SCAN+rVV10's median error falls to 0.10 eV (85%), which still misses. Real steps have kinks, at which descent can be easier. On flat faces, mostly of metals, r²SCAN+rVV10's barriers have a median error of 26% against 87 measurements, which misses our mark of 20%.", "Against 26 measured adsorption energies of metal atoms, nearly all on metals, r²SCAN+rVV10's median error is 26% (0.53 eV; always guessing the measured median gives 15%), and it binds too strongly in 21. That misses our mark of 10%.", "A harder search from other starts, begun on another potential, was made for 7 random cases of this sort (1 slower one had not ended, and may do worse). It changed none of 27 barriers by over 0.03 eV, and 1 more had a value in only one of the searches. Rearranged structures are only met by chance, and it met one over 0.1 eV below the usual search's lowest in none of those cases.", "In 4 random cases at steps, one more layer with a finer k-mesh and more vacuum changed barriers by a mean of 0.02 eV (4% of their mean size) and at most 0.05 eV, and adsorption energies by a mean of 0.01 eV (1% or less of their mean size) and at most 0.01 eV. It changed one case's Ehrlich–Schwoebel barriers by more, from +0.09 to -0.06 eV by a hop, and from -0.07 to -0.16 by exchange. Wider terraces weren't tried. "], "meanings": "An adsorption energy is from the clean slab and the free atom, and is negative where the atom binds. The terrace's hop runs along the step, between the first and second rows behind the edge's own. A barrier for descending counts from the lowest site at the brink, or from the terrace's if the brink has none. An Ehrlich–Schwoebel barrier is the descent's saddle less that of the terrace's hop. In an exchange the adatom takes the place of an atom of the edge, and pushes it out to the step's foot. Exchange on the terrace and along the foot isn't covered, though on some (100) faces it is the terrace's easier move.", "doubts": ["Some of these results are doubtful; see the notes after them."], "energies_eV": {"barrier for hopping on the terrace": {"PBEsol": 0.157, "r²SCAN+rVV10": 0.146, "RPBE": 0.144}, "barrier for hopping along the step's foot": {"PBEsol": 0.735, "r²SCAN+rVV10": 0.579, "RPBE": 0.606}, "barrier for descending by a hop": {"PBEsol": 0.463, "r²SCAN+rVV10": 0.435, "RPBE": 0.383}, "Ehrlich–Schwoebel barrier, by a hop": {"PBEsol": 0.288, "r²SCAN+rVV10": 0.341, "RPBE": 0.241}, "barrier for descending by exchange": {"PBEsol": 0.212, "r²SCAN+rVV10": 0.364, "RPBE": 0.208}, "Ehrlich–Schwoebel barrier, by exchange": {"PBEsol": 0.038, "r²SCAN+rVV10": 0.27, "RPBE": 0.066}, "energy at the step's foot, from the terrace": {"PBEsol": -1.108, "r²SCAN+rVV10": -0.951, "RPBE": -0.874}, "adsorption energy at the step's foot": {"PBEsol": -4.886, "r²SCAN+rVV10": -4.536, "RPBE": -3.899}}, "agreement_between_methods": ["The barrier for hopping along the step's foot spans 0.156 eV among these 3 methods, or 24% of their mean size.", "The adsorption energy at the step's foot spans 0.987 eV among these 3 methods, or 22% of their mean size.", "Of descent by a hop and descent by exchange, descent by exchange is lower in PBEsol, r²SCAN+rVV10 and RPBE.", "They agree on the sign of each energy that more than one of them gives."], "rates_per_second": {"about": "At 25, 100, 250 and 400 °C, for crossing one copy of that saddle from the site that its barrier counts from, by transition-state theory with no tunnelling or recrossing. Every method takes PBEsol's prefactors, which treat the adatom alone, on a held slab, as a quantum harmonic oscillator. The prefactors haven't been checked against measurements, and an error of 0.1 eV in a barrier changes a rate 49-fold at 25 °C and 5.6-fold at 400 °C.", "hopping on the terrace": {"prefactor": "2.6e12, 2.6e12, 2.6e12, 2.6e12 (from vibrations of 3.3, 3.8 and 6.3 THz at the site, and 4.9 and 6.2 THz across the saddle)", "note": "The barrier is under 3 kT from 400 °C in PBEsol, r²SCAN+rVV10 and RPBE. The motion is then no longer by separate hops, and the rate is only a scale.", "PBEsol": "5.9e9, 2.0e10, 8.1e10, 1.8e11", "r²SCAN+rVV10": "9.0e9, 2.8e10, 1.0e11, 2.1e11", "RPBE": "9.7e9, 3.0e10, 1.1e11, 2.2e11", "fastest_over_slowest": "1.7, 1.5, 1.3, 1.3"}, "hopping along the step's foot": {"prefactor": "7.1e12, 7.0e12, 6.9e12, 6.9e12 (from vibrations of 4.6, 5.1 and 6.0 THz at the site, and 3.1 and 6.6 THz across the saddle)", "PBEsol": "2.7e0, 8.3e2, 5.8e5, 2.2e7", "r²SCAN+rVV10": "1.2e3, 1.1e5, 1.8e7, 3.2e8", "RPBE": "4.0e2, 4.6e4, 1.0e7, 2.0e8", "fastest_over_slowest": "4.3e2, 1.3e2, 32, 15"}, "descending by a hop": {"prefactor": "2.7e12, 2.7e12, 2.7e12, 2.7e12 (from vibrations of 3.4, 3.8 and 5.9 THz at the site, and 5.2 and 5.5 THz across the saddle)", "PBEsol": "4.0e4, 1.5e6, 9.2e7, 9.1e8", "r²SCAN+rVV10": "1.2e5, 3.6e6, 1.7e8, 1.5e9", "RPBE": "9.0e5, 1.8e7, 5.4e8, 3.6e9", "fastest_over_slowest": "23, 12, 5.9, 4"}, "descending by exchange": {"prefactor": "2.6e12, 2.6e12, 2.6e12, 2.6e12 (assumed to be that for hopping on the terrace, so these rates may be tenfold off or more)", "PBEsol": "6.9e8, 3.6e9, 2.4e10, 6.8e10", "r²SCAN+rVV10": "1.9e6, 3.2e7, 8.2e8, 5.0e9", "RPBE": "8.1e8, 4.1e9, 2.6e10, 7.3e10", "fastest_over_slowest": "4.3e2, 1.3e2, 32, 15"}}, "sites_and_saddles_in_PBEsol": {"terrace site": {"nearest_neighbours_A": "2 Pt at 2.46, 1 Pt at 2.47", "distance_beyond_the_edge's_row_A": -3.9, "height_over_the_edge's_row_A": 2.05, "most_displaced_atom_of_the_slab": "Pt, by 0.10 Å", "adatom's_Bader_charge_e": 0.9, "adatom's_Hirshfeld_moment_muB": 3.61, "cell's_moment_muB": 2.88, "change_in_the_work_function_eV": -0.79, "atoms_around_the_adatom_A": "Cr 0.00 0.00 0.00; Pt 1.44 0.35 -1.96; Pt -1.44 0.35 -1.96; Pt 0.00 -1.98 -1.47; Pt 0.00 2.62 -2.42; Pt 2.78 -1.96 -1.54; Pt -2.78 -1.96 -1.54"}, "saddle on the terrace": {"energy_over_the_terrace_site_eV": 0.157, "nearest_neighbours_A": "2 Pt at 2.39", "distance_beyond_the_edge's_row_A": -3.42, "height_over_the_edge's_row_A": 2.01, "most_displaced_atom_of_the_slab": "Pt, by 0.15 Å", "adatom's_Bader_charge_e": 0.88, "adatom's_Hirshfeld_moment_muB": 3.68, "cell's_moment_muB": 2.71, "change_in_the_work_function_eV": -0.78, "adatom's_rough_share_of_the_motion_along_the_path": 0.95, "atoms_around_the_adatom_A": "Cr 0.00 0.00 0.00; Pt 0.74 -1.60 -1.61; Pt -0.76 0.87 -2.10; Pt 2.03 0.78 -1.96; Pt -2.06 -1.45 -1.51; Pt 0.68 3.10 -2.50; Pt -0.72 -3.81 -1.29; Pt 3.47 -1.51 -1.61; Pt -3.50 0.80 -2.07"}, "site at the brink": {"energy_over_the_terrace_site_eV": -0.018, "nearest_neighbours_A": "1 Pt at 2.43, 2 Pt at 2.45", "distance_beyond_the_edge's_row_A": -0.63, "height_over_the_edge's_row_A": 1.91, "most_displaced_atom_of_the_slab": "Pt, by 0.11 Å", "adatom's_Bader_charge_e": 0.85, "adatom's_Hirshfeld_moment_muB": 3.49, "cell's_moment_muB": 2.4, "change_in_the_work_function_eV": -0.82, "atoms_around_the_adatom_A": "Cr 0.00 0.00 0.00; Pt 0.00 1.32 -2.04; Pt 1.43 -1.07 -1.68; Pt -1.43 -1.07 -1.68; Pt 2.77 1.26 -2.06; Pt -2.77 1.26 -2.06; Pt 0.00 -0.95 -3.98"}, "saddle of the descent by a hop": {"energy_over_the_terrace_site_eV": 0.445, "nearest_neighbours_A": "2 Pt at 2.35", "distance_beyond_the_edge's_row_A": 0.82, "height_over_the_edge's_row_A": 1.69, "most_displaced_atom_of_the_slab": "Pt, by 0.20 Å", "adatom's_Bader_charge_e": 0.79, "adatom's_Hirshfeld_moment_muB": 3.73, "cell's_moment_muB": 2.63, "change_in_the_work_function_eV": -0.84, "adatom's_rough_share_of_the_motion_along_the_path": 0.96, "atoms_around_the_adatom_A": "Cr 0.00 0.00 0.00; Pt 1.54 0.40 -1.73; Pt -1.54 0.40 -1.73; Pt 0.00 2.66 -2.12; Pt 0.00 0.49 -3.99; Pt 1.39 -1.82 -3.34; Pt -1.39 -1.82 -3.34"}, "saddle of the descent by exchange": {"energy_over_the_terrace_site_eV": 0.194, "nearest_neighbours_A": "1 Pt at 2.25, 1 Pt at 2.34, 1 Pt at 2.48", "distance_beyond_the_edge's_row_A": -0.52, "height_over_the_edge's_row_A": 1.32, "most_displaced_atom_of_the_slab": "Pt, by 1.00 Å, with its neighbours 1 Cr at 2.25, 1 Pt at 2.53, 1 Pt at 2.55 Å", "adatom's_Bader_charge_e": 0.91, "adatom's_Hirshfeld_moment_muB": 2.75, "cell's_moment_muB": 1.62, "change_in_the_work_function_eV": -0.43, "adatom's_rough_share_of_the_motion_along_the_path": 0.37, "atoms_around_the_adatom_A": "Cr 0.00 0.00 0.00; Pt -1.29 -1.54 -1.00; Pt 0.72 1.58 -1.56; Pt 2.08 -0.77 -1.10; Pt -2.04 1.38 -1.46; Pt 0.63 -0.74 -3.32; Pt -3.71 -0.82 -1.12; Pt -2.10 -0.73 -3.41; Pt 3.46 1.52 -1.53"}, "site at the step's foot": {"energy_over_the_terrace_site_eV": -1.108, "nearest_neighbours_A": "2 Pt at 2.46, 2 Pt at 2.58, 1 Pt at 2.68", "distance_beyond_the_edge's_row_A": 2.3, "height_over_the_edge's_row_A": -0.09, "most_displaced_atom_of_the_slab": "Pt, by 0.16 Å", "adatom's_Bader_charge_e": 0.98, "adatom's_Hirshfeld_moment_muB": 3.09, "cell's_moment_muB": 2.01, "change_in_the_work_function_eV": -0.31, "atoms_around_the_adatom_A": "Cr 0.00 0.00 0.00; Pt -1.47 -0.03 -1.98; Pt 1.47 -0.03 -1.98; Pt -1.38 2.16 -0.32; Pt 1.38 2.16 -0.32; Pt 0.00 -2.28 -1.41; Pt 0.00 2.33 -2.63; Pt -2.79 -2.35 -1.55; Pt 2.79 -2.35 -1.55"}, "saddle along the step's foot": {"energy_over_the_terrace_site_eV": -0.373, "nearest_neighbours_A": "1 Pt at 2.38, 1 Pt at 2.68, 1 Pt at 2.69, 1 Pt at 2.71", "distance_beyond_the_edge's_row_A": 2.93, "height_over_the_edge's_row_A": -0.09, "most_displaced_atom_of_the_slab": "Pt, by 0.26 Å", "adatom's_Bader_charge_e": 0.94, "adatom's_Hirshfeld_moment_muB": 3.62, "cell's_moment_muB": 2.71, "change_in_the_work_function_eV": -0.42, "adatom's_rough_share_of_the_motion_along_the_path": 0.95, "atoms_around_the_adatom_A": "Cr 0.00 0.00 0.00; Pt 0.00 0.62 -2.30; Pt 1.37 -1.70 -1.56; Pt -1.38 -1.70 -1.56; Pt 0.00 2.67 -0.46; Pt 2.79 0.58 -2.03; Pt -2.80 0.58 -2.03; Pt 2.77 2.81 -0.48; Pt -2.78 2.81 -0.48"}}, "clean_surface": {"work_function_eV": {"PBEsol": 5.7, "r²SCAN+rVV10": 5.69, "RPBE": 5.43}, "largest_Hirshfeld_moment_of_an_atom_muB": {"PBEsol": 0.0, "r²SCAN+rVV10": 0.25, "RPBE": 0.0}}, "free_atom": {"moment_muB": {"PBEsol": 6.0, "r²SCAN+rVV10": 6.0, "RPBE": 6.0}}, "notes_on_the_results": {"doubts": ["The clean slab is magnetic in r²SCAN+rVV10 (up to 0.25 μB on an atom), but not in PBEsol and RPBE. That magnetism may be an error of the functional, which its values then carry."]}, "run_times": ["r²SCAN+rVV10 relaxation of a bulk metal in the DFT code (1 atoms): 10 s on 8 vCPUs (AMD EPYC).", "r²SCAN+rVV10 relaxation of a clean slab (80 atoms): 2,640 s on 16 vCPUs (AMD EPYC).", "PBEsol relaxation of a bulk metal in the DFT code (1 atoms): 7 s on 8 vCPUs (AMD EPYC).", "PBEsol relaxation of a clean slab, 2 runs (80 atoms): 131 to 319 s each on 16 vCPUs (AMD EPYC).", "search for sites and paths on the learned potential PET-OMat-S v1.0.0 (81 atoms): 386 s on 8 vCPUs (AMD EPYC).", "PBEsol single points that steer the search in the DFT code, 8 runs (81 atoms): 17 to 22 s each on one H100.", "search for sites and paths on the learned potential PET-OMat-S v1.0.0, corrected to the DFT points so far, 5 runs (81 atoms): 110 to 276 s each on 8 vCPUs (AMD EPYC, Intel Xeon).", "PBEsol points that settle a minimum, and its search for lower states, in the DFT code, 6 runs (81 atoms): 32 to 71 s each on one H100.", "PBEsol points that settle a saddle, and its search for lower states, in the DFT code, 4 runs (81 atoms): 43 to 98 s each on one H100.", "PBEsol single point of a clean slab, with the search for lower states, in the DFT code (80 atoms): 296 s on 16 vCPUs (AMD EPYC).", "PBEsol states of a free atom in the DFT code (1 atoms): 10 s on 8 vCPUs (AMD EPYC).", "PBEsol single points for the adatom's vibrations in the DFT code, 6 runs (81 atoms): 31 to 74 s each on one H100.", "r²SCAN+rVV10 single point of a clean slab, with the search for lower states, in the DFT code (80 atoms): 978 s on 16 vCPUs (AMD EPYC).", "r²SCAN+rVV10 states of a free atom in the DFT code (1 atoms): 37 s on 8 vCPUs (AMD EPYC).", "r²SCAN+rVV10 points that settle a saddle, and its search for lower states, in the DFT code, 4 runs (81 atoms): 90 to 120 s each on one H100.", "r²SCAN+rVV10 points that settle a minimum, and its search for lower states, in the DFT code, 3 runs (81 atoms): 81 to 156 s each on one H100.", "RPBE relaxation of a bulk metal in the DFT code (1 atoms): 8 s on 8 vCPUs (AMD EPYC).", "RPBE relaxation of a clean slab, 2 runs (80 atoms): 104 to 449 s each on 16 vCPUs (AMD EPYC).", "RPBE single point of a clean slab, with the search for lower states, in the DFT code (80 atoms): 444 s on 16 vCPUs (AMD EPYC).", "RPBE states of a free atom in the DFT code (1 atoms): 10 s on 8 vCPUs (AMD EPYC).", "RPBE points that settle a saddle, and its search for lower states, in the DFT code, 4 runs (81 atoms): 36 to 47 s each on one H100.", "RPBE points that settle a minimum, and its search for lower states, in the DFT code, 3 runs (81 atoms): 30 to 41 s each on one H100."]}